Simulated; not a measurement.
{"formula": "SiO2", "space_group": "P3_221", "property": "a dopant's or impurity's charge states, levels and formation energy", "of": {"defect": "Au on Si's site"}, "series": ["Guests on Si's site in SiO2 (P3_221)", "Au on Si's site in different crystals"], "results": {"r²SCAN": {"method": {"name": "r²SCAN supercell at one k-point, searched from several starting structures in PBEsol, corrected for its size, and set against HSE06's band edges", "program": "VASP 6.6.1 for the supercells and the alignment of the band edges, and our DFT code for the host's permittivities, gap in HSE06 and competing phases, with our own scripts for the search, the relaxations and the size correction", "known_error": "As it's run here, against 33 measured levels of 4d and 5d metals on a site (21 in Si or Ge), this method was 0.18 eV off on average, or 14% of the gap (35% at worst), and mostly too high, where guessing mid-gap is 26% off. Any that it didn't find in the gap (5) count as at its edge. That passed our mark. The tests of the method as it's run here weren't blind: the calculation, and our rules for which values count, were refined after results on those cases had been seen, though nothing was fitted to them. Formation energies were checked only for 8 interstitial 3d metals in Si, and were 0.43 eV (16%) from measured ones on average, and mostly too low.", "formation_energies": "They are VASP's, and aren't shifted to our DFT code's, since no repeat in that code gave one. Only one of the host's elements is set by our DFT code's formation energy of the host. VASP's PAW files here are lighter, and on 247 binary compounds such files' formation energies differed from our DFT code's by 2% on average, but by up to 0.6 eV an ion in oxides."}, "values": {"stable_charges": null, "transition_levels": null, "formation_energy_with_fermi_level_at_valence_band_top_eV": null, "formation_energy_with_fermi_level_in_mid_gap_eV": null}}, "HSE06": {"method": {"name": "HSE06 supercell at one k-point, with the atoms relaxed from where r²SCAN left them after a search in PBEsol, and also from where the other hybrid did, and corrected for its size", "program": "Our DFT code, after the semilocal runs in VASP 6.6.1, with our own scripts for the search, the relaxations and the size correction", "known_error": "As it's run here, against 33 measured levels of 4d and 5d metals on a site (21 in Si or Ge), this method was 0.12 eV off on average, or 10% of the gap (32% at worst), and mostly too high, where guessing mid-gap is 26% off. Any that it didn't find in the gap (6) count as at its edge. That passed our mark. The tests of the method as it's run here weren't blind: the calculation, and our rules for which values count, were refined after results on those cases had been seen, though nothing was fitted to them."}, "values": {"stable_charges": null, "transition_levels": null}}, "DD-RSH-CAM": {"method": {"name": "DD-RSH-CAM supercell at one k-point, with the atoms relaxed from where r²SCAN left them after a search in PBEsol, and also from where the other hybrid did, and corrected for its size", "program": "Our DFT code, after the semilocal runs in VASP 6.6.1, with our own scripts for the search, the relaxations and the size correction", "known_error": "As it's run here, against 31 measured levels of 4d and 5d metals on a site (21 in Si or Ge), this method was 0.17 eV off on average, or 13% of the gap (32% at worst), and mostly too high, where guessing mid-gap is 25% off. Any that it didn't find in the gap (6) count as at its edge. That passed our mark. It gave no value for 2 more. The tests of the method as it's run here weren't blind: the calculation, and our rules for which values count, were refined after results on those cases had been seen, though nothing was fitted to them."}, "values": {"stable_charges": null, "transition_levels": null}}}, "explaining_quantities": {"about": "These are for the first supercell, and the charges that came out stable, except those whose energy is only an estimate. Each functional relaxes from the last one's structure, and stops once it's predicted to gain under 8 meV more (16 in r²SCAN, after its first step), so distances may be a few hundredths of an Å off its own minimum, or still the last one's. One k-point can split bonds that should be equal, by as much as 6% for a soft centre in a narrow gap, and so a splitting of that size doesn't show a real distortion. A guest's move off its site may be false too. Orbitals are Kohn–Sham ones at the supercell's one k-point, which misses the band edges, and count from that functional's own valence-band top with no correction for the cell's charge, so they aren't transition levels. The nearest atoms needn't all be bonded.", "host_band_edges_on_r²SCAN's_structure_with_the_mean_potentials_aligned": {"r²SCAN": {"valence_band_top_eV": 0.0, "conduction_band_bottom_eV": 6.6}, "HSE06": {"valence_band_top_eV": -0.89, "conduction_band_bottom_eV": 6.9}}, "r²SCAN": {"moments_and_shares": "within VASP's atomic spheres", "nearest_atoms_of_the_replaced_atom_Å": {"O": [1.61, 1.61, 1.62, 1.62]}, "by_charge": {"+3": {"is_settled": false, "nearest_atoms_Å": {"O": [1.91, 1.92, 2.02, 2.1]}, "guest_off_its_site_Å": 1.7, "largest_move_of_a_host_atom_Å": 2.22, "the_cell's_moment_μB": 2, "moment_on_the_guest_μB": 0.16, "highest_filled_orbital": {"eV": 0.22, "percent_on_the_guest": 3}, "lowest_empty_orbital": {"eV": 0.82, "percent_on_the_guest": 19}}, "+2": {"is_settled": false, "nearest_atoms_Å": {"O": [1.91, 1.94, 1.95, 2.2]}, "guest_off_its_site_Å": 1.59, "largest_move_of_a_host_atom_Å": 2.03, "the_cell's_moment_μB": 1, "moment_on_the_guest_μB": 0.16, "highest_filled_orbital": {"eV": 0.85, "percent_on_the_guest": 10}, "lowest_empty_orbital": {"eV": 1.16}}, "+1": {"is_settled": false, "nearest_atoms_Å": {"O": [1.91, 1.91, 1.94, 1.94]}, "guest_off_its_site_Å": 0.1, "largest_move_of_a_host_atom_Å": 0.82, "the_cell's_moment_μB": 2, "moment_on_the_guest_μB": 0.4, "highest_filled_orbital": {"eV": -0.02, "percent_on_the_guest": 8}, "lowest_empty_orbital": {"eV": 0.6, "percent_on_the_guest": 24}}, "0": {"is_settled": false, "nearest_atoms_Å": {"O": [1.94, 1.94, 1.96, 1.96]}, "guest_off_its_site_Å": 0.16, "largest_move_of_a_host_atom_Å": 0.84, "the_cell's_moment_μB": 1, "moment_on_the_guest_μB": 0.28, "highest_filled_orbital": {"eV": 1.0, "percent_on_the_guest": 28}, "lowest_empty_orbital": {"eV": 1.28, "percent_on_the_guest": 37}}, "-1": {"is_settled": false, "nearest_atoms_Å": {"O": [1.96, 1.96, 1.99, 1.99]}, "guest_off_its_site_Å": 0.12, "largest_move_of_a_host_atom_Å": 0.91, "the_cell's_moment_μB": 0, "highest_filled_orbital": {"eV": 1.66, "percent_on_the_guest": 40}, "lowest_empty_orbital": {"eV": 4.12, "percent_on_the_guest": 53}}, "-2": {"is_settled": false, "nearest_atoms_Å": {"O": [1.98, 1.98, 2.35, 2.36]}, "guest_off_its_site_Å": 0.85, "largest_move_of_a_host_atom_Å": 0.89, "the_cell's_moment_μB": 1, "moment_on_the_guest_μB": 0.49, "highest_filled_orbital": {"eV": 3.1, "percent_on_the_guest": 54}, "lowest_empty_orbital": {"eV": 4.03, "percent_on_the_guest": 62}}, "-3": {"is_settled": false, "nearest_atoms_Å": {"O": [2.05, 2.06, 2.31], "Si": [2.38]}, "guest_off_its_site_Å": 0.72, "largest_move_of_a_host_atom_Å": 1.16, "the_cell's_moment_μB": 0, "highest_filled_orbital": {"eV": 3.17, "percent_on_the_guest": 52}, "lowest_empty_orbital": {"percent_on_the_guest": 36}}}}, "HSE06": {"moments_and_shares": "Hirshfeld's and Voronoi's, in our DFT code", "nearest_atoms_of_the_replaced_atom_Å": {"O": [1.61, 1.61, 1.61, 1.61]}, "by_charge": {"+2": {"is_settled": false, "nearest_atoms_Å": {"O": [1.92, 1.94, 1.98, 2.08]}, "guest_off_its_site_Å": 1.7, "largest_move_of_a_host_atom_Å": 2.25, "the_cell's_moment_μB": 1, "moment_on_the_guest_μB": 0.04, "highest_filled_orbital": {"eV": 1.11, "percent_on_the_guest": 16}, "lowest_empty_orbital": {"eV": 3.05, "percent_on_the_guest": 8}}, "0": {"is_settled": false, "nearest_atoms_Å": {"O": [1.92, 1.92, 1.92, 1.92]}, "guest_off_its_site_Å": 0.2, "largest_move_of_a_host_atom_Å": 0.81, "the_cell's_moment_μB": 1, "moment_on_the_guest_μB": 0.34, "highest_filled_orbital": {"eV": 0.93, "percent_on_the_guest": 20}, "lowest_empty_orbital": {"eV": 2.5, "percent_on_the_guest": 34}}, "-1": {"is_settled": false, "nearest_atoms_Å": {"O": [1.94, 1.94, 1.97, 1.97]}, "guest_off_its_site_Å": 0.11, "largest_move_of_a_host_atom_Å": 0.91, "the_cell's_moment_μB": 0, "highest_filled_orbital": {"eV": 1.67, "percent_on_the_guest": 31}, "lowest_empty_orbital": {"eV": 5.76, "percent_on_the_guest": 47}}, "-2": {"is_settled": false, "nearest_atoms_Å": {"O": [1.97, 1.97, 2.3, 2.31]}, "guest_off_its_site_Å": 0.81, "largest_move_of_a_host_atom_Å": 0.87, "the_cell's_moment_μB": 1, "moment_on_the_guest_μB": 0.61, "highest_filled_orbital": {"eV": 3.4, "percent_on_the_guest": 47}, "lowest_empty_orbital": {"eV": 5.55, "percent_on_the_guest": 58}}, "-3": {"is_settled": false, "nearest_atoms_Å": {"O": [2.01, 2.03, 2.45], "Si": [2.6]}, "guest_off_its_site_Å": 0.74, "largest_move_of_a_host_atom_Å": 0.88, "the_cell's_moment_μB": 0, "highest_filled_orbital": {"eV": 4.21, "percent_on_the_guest": 54}, "lowest_empty_orbital": {"eV": 8.47, "percent_on_the_guest": 3}}, "-5": {"is_settled": false, "nearest_atoms_Å": {"O": [2.14, 2.49, 2.6], "Si": [2.2]}, "guest_off_its_site_Å": 0.85, "largest_move_of_a_host_atom_Å": 3.14, "the_cell's_moment_μB": 0, "highest_filled_orbital": {"eV": 3.96, "percent_on_the_guest": 52}, "lowest_empty_orbital": {"eV": 8.51, "percent_on_the_guest": 1}}}}, "DD-RSH-CAM": {"moments_and_shares": "Hirshfeld's and Voronoi's, in our DFT code", "nearest_atoms_of_the_replaced_atom_Å": {"O": [1.59, 1.59, 1.59, 1.59]}, "by_charge": {"+3": {"is_settled": false, "nearest_atoms_Å": {"O": [1.86, 1.94, 1.97, 2.06]}, "guest_off_its_site_Å": 1.69, "largest_move_of_a_host_atom_Å": 2.28, "the_cell's_moment_μB": 2, "moment_on_the_guest_μB": 0.07, "highest_filled_orbital": {"eV": 0.19, "percent_on_the_guest": 3}, "lowest_empty_orbital": {"eV": 6.1, "percent_on_the_guest": 7}}, "+2": {"is_settled": false, "nearest_atoms_Å": {"O": [1.88, 1.91, 1.97, 2.07]}, "guest_off_its_site_Å": 1.69, "largest_move_of_a_host_atom_Å": 2.28, "the_cell's_moment_μB": 1, "moment_on_the_guest_μB": 0.01, "highest_filled_orbital": {"eV": 1.05, "percent_on_the_guest": 15}, "lowest_empty_orbital": {"eV": 7.05, "percent_on_the_guest": 12}}, "0": {"is_settled": false, "nearest_atoms_Å": {"O": [1.89, 1.89, 1.89, 1.9]}, "guest_off_its_site_Å": 0.2, "largest_move_of_a_host_atom_Å": 0.83, "the_cell's_moment_μB": 1, "moment_on_the_guest_μB": 0.28, "highest_filled_orbital": {"eV": 0.94, "percent_on_the_guest": 19}, "lowest_empty_orbital": {"eV": 5.66, "percent_on_the_guest": 33}}, "-1": {"is_settled": false, "nearest_atoms_Å": {"O": [1.9, 1.9, 1.92, 1.92]}, "guest_off_its_site_Å": 0.01, "the_cell's_moment_μB": 0, "highest_filled_orbital": {"eV": 1.63, "percent_on_the_guest": 25}, "lowest_empty_orbital": {"eV": 9.84, "percent_on_the_guest": 50}}, "-2": {"is_settled": false, "nearest_atoms_Å": {"O": [1.96, 1.96, 2.27, 2.28]}, "guest_off_its_site_Å": 0.79, "largest_move_of_a_host_atom_Å": 0.91, "the_cell's_moment_μB": 1, "moment_on_the_guest_μB": 0.69, "highest_filled_orbital": {"eV": 3.72, "percent_on_the_guest": 44}, "lowest_empty_orbital": {"eV": 9.18, "percent_on_the_guest": 63}}, "-3": {"is_settled": false, "nearest_atoms_Å": {"O": [2.02, 2.03, 2.46, 2.64]}, "guest_off_its_site_Å": 0.81, "largest_move_of_a_host_atom_Å": 1.03, "the_cell's_moment_μB": 0, "highest_filled_orbital": {"eV": 4.99, "percent_on_the_guest": 60}, "lowest_empty_orbital": {"eV": 11.64, "percent_on_the_guest": 2}}, "-5": {"is_settled": false, "nearest_atoms_Å": {"O": [2.16, 2.44, 2.58], "Si": [2.2]}, "guest_off_its_site_Å": 0.81, "largest_move_of_a_host_atom_Å": 3.2, "the_cell's_moment_μB": 0, "highest_filled_orbital": {"eV": 4.87, "percent_on_the_guest": 52}, "lowest_empty_orbital": {"eV": 11.64, "percent_on_the_guest": 1}}}}}, "structure": {"host": {"relaxed_in": "r²SCAN", "relaxed_by": "our DFT code", "cell": {"a": 4.92, "c": 5.416}, "sites": [["Si", "3a", 0.4689, 0, "2/3"], ["O", "6c", 0.1439, 0.7308, 0.5489]], "starting_structure": "a measured one from the Crystallography Open Database"}, "defect_in_r²SCAN": {"supercell_vectors_Å": [[-4.92, -8.521, 0.0], [-9.839, 0.0, 0.0], [0.0, 0.0, -10.832]], "the_16_nearest_atoms_from_the_guest_by_charge_Å": {"+3, not settled": [["O", 0.41, 0.54, -1.79], ["O", -0.7, -0.75, 1.62], ["O", -1.71, -0.5, -0.96], ["O", 1.9, 0.56, 0.7], ["O", -2.1, -1.72, -0.59], ["O", 2.31, -1.5, -0.76], ["Si", -0.03, 2.09, -2.18], ["Si", -0.25, -2.32, 1.93], ["O", -0.18, 2.97, -0.84], ["Si", 3.15, -0.34, -0.05], ["O", -0.03, -3.15, 0.56], ["Si", 2.03, 1.81, 1.86], ["O", 1.06, 1.34, 3.03], ["O", 1.14, -2.17, 2.72], ["O", 1.56, 3.15, 1.13], ["O", -1.27, 2.49, 2.76]], "+2, not settled": [["O", 0.62, 0.56, -1.72], ["O", -0.61, -0.72, 1.69], ["O", -1.74, -0.38, -0.8], ["O", 1.99, 0.57, 0.74], ["O", -2.12, -1.66, -0.48], ["O", 2.43, -1.49, -0.71], ["Si", 0.13, 2.07, -2.12], ["Si", -0.17, -2.27, 1.98], ["O", -0.04, 3.0, -0.8], ["O", 0.07, -3.12, 0.62], ["Si", 3.22, -0.3, -0.01], ["Si", 2.12, 1.81, 1.89], ["O", 1.16, 1.36, 3.08], ["O", 1.22, -2.15, 2.79], ["O", 1.68, 3.17, 1.18], ["O", -1.21, 2.08, -2.97]], "+1, not settled": [["O", -0.44, -1.79, -0.5], ["O", -0.35, 1.81, 0.51], ["O", 0.6, -0.61, 1.74], ["O", 0.61, 0.61, -1.74], ["Si", 1.5, -2.0, 2.0], ["Si", 1.5, 2.01, -2.01], ["Si", -0.82, -2.56, -1.91], ["Si", -0.81, 2.58, 1.9], ["O", 1.66, -2.89, 0.67], ["O", 1.65, 2.91, -0.68], ["O", -1.89, -1.93, 2.41], ["O", -1.89, 1.94, -2.41], ["O", -1.87, 1.75, 2.79], ["O", -1.87, -1.75, -2.82], ["O", 0.58, -2.75, -2.65], ["O", 0.57, 2.78, 2.68]], "0, not settled": [["O", -0.39, -1.85, -0.44], ["O", -0.35, 1.85, 0.45], ["O", 0.62, -0.64, 1.74], ["O", 0.64, 0.63, -1.74], ["Si", 1.51, -1.99, 1.99], ["Si", 1.52, 1.99, -2.0], ["Si", -0.75, -2.55, -1.85], ["Si", -0.75, 2.55, 1.85], ["O", 1.72, -2.9, 0.68], ["O", 1.73, 2.91, -0.7], ["O", -1.84, 1.94, -2.42], ["O", -1.85, -1.95, 2.42], ["O", -1.82, 1.75, 2.78], ["O", -1.81, -1.76, -2.8], ["O", 0.62, -2.75, -2.65], ["O", 0.6, 2.77, 2.68]], "-1, not settled": [["O", -0.45, -1.86, -0.43], ["O", -0.46, 1.85, 0.43], ["O", 0.44, 0.62, -1.84], ["O", 0.45, -0.61, 1.84], ["Si", 1.4, 1.91, -2.0], ["Si", 1.41, -1.9, 2.01], ["Si", -0.8, 2.53, 1.83], ["Si", -0.8, -2.53, -1.83], ["O", 1.72, 2.81, -0.69], ["O", 1.73, -2.8, 0.7], ["O", -1.94, -2.03, 2.47], ["O", -1.95, 2.03, -2.47], ["O", -1.84, -1.74, -2.81], ["O", -1.84, 1.75, 2.82], ["O", 0.55, 2.77, 2.66], ["O", 0.55, -2.78, -2.68]], "-2, not settled": [["O", -0.2, 1.95, 0.29], ["O", -0.19, -1.95, -0.29], ["O", 1.7, -0.23, 1.6], ["O", 1.72, 0.23, -1.6], ["Si", -0.2, -2.57, -1.74], ["Si", -0.19, 2.58, 1.73], ["O", -3.01, -0.84, 0.98], ["O", -3.02, 0.85, -0.99], ["O", -1.17, -2.02, 2.41], ["O", -1.18, 2.01, -2.42], ["Si", 2.28, -1.67, 1.85], ["Si", 2.27, 1.66, -1.86], ["O", -1.13, -1.8, -2.85], ["O", -1.13, 1.83, 2.85], ["O", 2.44, -2.68, 0.57], ["O", 2.42, 2.69, -0.59]], "-3, not settled": [["O", -1.28, 1.02, 1.22], ["O", 1.46, -0.43, -1.39], ["O", -1.23, -1.94, 0.22], ["Si", 1.6, 1.24, -1.24], ["O", 1.19, -0.61, 2.19], ["O", 1.75, 2.41, -0.04], ["O", -1.85, 1.68, -1.81], ["Si", -0.93, -2.77, -1.06], ["O", 0.71, 2.0, -2.44], ["Si", -0.94, 2.06, 2.35], ["O", 0.59, -2.83, -1.68], ["Si", 1.66, -2.05, 2.48], ["Si", -0.79, 1.96, -2.99], ["O", 0.59, 2.23, 2.9], ["Si", 1.58, -2.04, -2.7], ["O", -1.77, -2.25, -2.4]]}}}, "notes": {"on all the methods": ["Charges from +3 to −5 were calculated, in a supercell of 72 atoms whose images lie 9.8 Å apart. There, at one mean-value k-point, away from Γ, VASP relaxed 46 defect structures with PBEsol, and then, with r²SCAN, the best at each charge that the defect held. A relaxation stops, often at its first step in the second functional, once it is predicted to gain under 4 meV more in the first or 8 meV in the second (16 after its first step), and that gain is counted. One that runs out of steps may have up to 50 meV left. The size correction (after Kumagai and Oba) uses a static permittivity of 4.4 to 4.6 by axis.", "Only the nearest neighbours are listed, so longer bonds may be left out.", "Every value leaves out spin–orbit coupling, which in r²SCAN hardly changes the host's gap. It is strong in the 5d shell of Au, so any level or spin that involves that shell is less sure.", "The host was relaxed with its symmetry kept. On a coarser k-mesh that both codes took, VASP's gap with the supercell's PAW files differs from our DFT code's in HSE06 by −0.005 eV (−0.1%), and in DD-RSH-CAM by −0.001 eV (+0.0%).", "DD-RSH-CAM's share of exact exchange comes from the electronic permittivity in r²SCAN, and wasn't made self-consistent. Fitted to the screening in the random-phase approximation on r²SCAN's bands, its inverse range is 1.42 Å⁻¹.", "The search can miss a lower structure. In the quickest 59 settled defects of a random sample, twelve further random starting structures at each charge that they held lowered the least energy at some Fermi level by over 0.1 eV in 8, in r²SCAN's first supercell, and by up to 1.3 eV (26% of that gap). This record's search had no such random structures.", "To scale any error here, 0.1 eV is 1.3% of this crystal's gap in HSE06. The tests and other runs of ours that the methods' notes cite mostly used earlier builds of the programs."], "on r²SCAN": ["The band edges are HSE06's, by our DFT code, 7.8 eV apart, with the top placed by VASP. Aligned by the mean electrostatic potential, HSE06's valence-band top lies 0.89 eV below r²SCAN's, and its conduction-band bottom 0.30 eV above r²SCAN's, whose gap is 6.60 eV with the supercell's settings. Unless it is said below, a deep level stays put while those edges move, so its depth changes by that edge's shift.", "The defect's levels aren't settled, since at a charge of +1 a run didn't finish or didn't settle.", "The study goes on without counting those runs of the defect, so none of the numbers below is settled.", "At a charge of −1, it has 4 O at 1.96 to 1.99 Å, where Si had 4 O at 1.61 Å, and 4 O atoms have moved 0.8 to 0.9 Å off their sites. At a charge of −2, with one unpaired electron and 58% of the atoms' spin on one Au, it has 4 O at 1.98 to 2.36 Å, where Si had 4 O at 1.61 Å, and lies 0.8 Å off the site, and 2 O atoms have moved 0.9 Å away from the defect's site. At a charge of 0, with one unpaired electron and 73% of the atoms' spin on one Au and two O, it has 4 O at 1.95 Å, where Si had 4 O at 1.61 Å, and 4 O atoms have moved 0.7 to 0.8 Å off their sites. At a charge of +1, with two unpaired electrons and 81% of the atoms' spin on one Au and four O, it has 4 O at 1.91 to 1.94 Å, where Si had 4 O at 1.61 Å, and 4 O atoms have moved 0.7 to 0.8 Å off their sites. At a charge of −3, it has 3 O at 2.05 to 2.31 Å and 1 Si at 2.38 Å, where Si had 4 O at 1.61 Å (of which 1 O is now 2.56 Å away), and lies 0.7 Å off the site, and one O atom has moved 1.2 Å away from the defect's site.", "Where the energy is below zero, the defect would form until it had moved the Fermi level.", "At a charge of 0 the defect can capture an electron from the conduction-band bottom, which frees 5.11 eV. Its luminescence isn't settled, since its levels aren't, so these numbers are only for information. The atoms then move, by 2.6 amu^½ Å in mass-weighted distance, and give 0.87 eV to phonons, so the emission peaks at 4.24 eV. Of that relaxation, 0.41 eV is the correction for the cell's size, mostly for the ions' polarisation beyond it. The motion and its forces are only those within the cell. By the forces that set off that motion, the phonons' mean energy is 94 meV, and so the Huang–Rhys factor is 9.2. That makes the band 0.67 eV wide at half its height in the cold, and 0.69 eV at 300 K. The two states' parabolas cross 5.2 eV up, which is the classical barrier to capture without light. Any error in HSE06's gap passes into these energies.", "At a charge of +3, +1 and −3 at least one starting structure didn't settle, or moved atoms too far out for this cell, and is left out. Where Au has a partly filled d or f shell, its levels are less sure, since r²SCAN misplaces such a shell. At a charge of +3 and +2 even the tetrahedra far from the defect turn, though they keep their bonds, so the energy there depends more than usual on the cell's size. That near the valence-band top, and at so high a charge, (+3/+2) may not lie in the gap at all, given the error of the correction for the cell's size.", "The chemical potentials rest on energies at 0 K in r²SCAN, by our DFT code, of the elements, the host and any competing phases, each relaxed within its symmetry and searched for lower magnetic states in small cells. Those phases were picked from lists of known and predicted crystals by earlier calculations and learned potentials' estimates, so one may have been missed. Unmeasured cells that seem to be only the host with a little of the guest weren't counted."], "on HSE06": ["The defect's levels aren't settled, since at a charge of +1 a run didn't finish or didn't settle. The study goes on without counting those runs of the defect, so none of the numbers below is settled.", "Our DFT code then relaxed the perfect cell and twelve of the defect's structures in HSE06, on the same lattice. The perfect cell's atoms moved by up to 0.02 Å, which gained 0.04 eV, and the defect's structures were given the same moves beforehand. The valence-band top and the gap of 7.82 eV are HSE06's by our DFT code for the crystal's own cell, whose atoms were relaxed likewise, but on a k-mesh and with its symmetry kept. That widened the gap by 0.03 eV.", "At each structure's end our DFT code searched for a lower electronic state, with the net spin free. The atoms were held in that search, so it can miss a state that is lower only once they have moved. For the states that count it found none more than 0.03 eV lower.", "At a charge of −1 the defect was also relaxed from the structure and spin that it has in DD-RSH-CAM, which gave no clearly lower state that it holds tightly. At a charge of −2 the defect was also relaxed from the structure and spin that it has in DD-RSH-CAM, which gave no clearly lower state that it holds tightly. At a charge of −3 the defect was also relaxed from the structure and spin that it has in DD-RSH-CAM, which gave no clearly lower state that it holds tightly.", "It takes more than one electron at once (negative U), and there the charge −4 lies 0.26 eV higher.", "At a charge of −1, it has 4 O at 1.94 to 1.97 Å, where Si had 4 O at 1.61 Å, and 4 O atoms have moved 0.8 to 0.9 Å off their sites. At a charge of 0, with one unpaired electron and 87% of the atoms' spin on one Au and two O, it has 4 O at 1.92 Å, where Si had 4 O at 1.61 Å, and 4 O atoms have moved 0.7 to 0.8 Å off their sites. At a charge of −2, with one unpaired electron and 61% of the atoms' spin on one Au, it has 4 O at 1.97 to 2.31 Å, where Si had 4 O at 1.61 Å, and lies 0.8 Å off the site, and 2 O atoms have moved 0.9 Å away from the defect's site. At a charge of −3, it has 3 O at 2.01 to 2.45 Å, where Si had 4 O at 1.61 Å (of which 1 O is now 2.63 Å away), and lies 0.7 Å off the site, and 3 O atoms have moved 0.7 to 0.9 Å off their sites. At a charge of +2, with one unpaired electron and 90% of the atoms' spin on two O, it has 4 O at 1.92 to 2.08 Å, where Si had 4 O at 1.61 Å (of which 1 O is now 2.72 Å away), and lies 1.7 Å off the site, and one O atom has moved 2.2 Å off its site, and two O have formed a bond of 1.29 Å.", "The defect's own relaxation in HSE06 gained 0.07 eV at +3, 0.31 eV at +2, 0.06 eV at +1, 0.09 eV at 0, 0.03 eV at −1, 0.02 eV at −2, 0.23 eV at −3, 0.06 eV at −4 and 0.06 eV at −5.", "Its luminescence isn't settled, since its levels aren't, so these numbers are only for information. The atoms then move, by 11.8 amu^½ Å in mass-weighted distance, and give 1.48 eV to phonons, so the emission peaks at 3.91 eV. Of that relaxation, 0.38 eV is the correction for the cell's size, mostly for the ions' polarisation beyond it. The motion and its forces are only those within the cell. By the forces that set off that motion, the phonons' mean energy is 64 meV, and so the Huang–Rhys factor is 23. That makes the band 0.73 eV wide at half its height in the cold, and 0.79 eV at 300 K. The two states' parabolas cross 2.6 eV up, which is the classical barrier to capture without light. Any error in HSE06's gap passes into these energies.", "At a charge of +3, +1 and −3 at least one starting structure didn't settle, or moved atoms too far out for this cell, and is left out. Where Au has a partly filled d or f shell, its levels are less sure, since its starting structures and spins come from semilocal functionals, and a hybrid too can misplace such a shell. At a charge of +2 and −5 even the tetrahedra far from the defect turn, though they keep their bonds, so the energy there depends more than usual on the cell's size. That near the conduction-band bottom, and at so high a charge, (−3/−5) may not lie in the gap at all, given the error of the correction for the cell's size. At a charge of −5 the correction for the cell's size is 8.7 eV. It takes the charge as a point, and hasn't been tested here at so high a charge, so what rests on that state is less sure than usual."], "on DD-RSH-CAM": ["The defect's levels aren't settled, since at a charge of +1 a run didn't finish or didn't settle. The study goes on without counting those runs of the defect, so none of the numbers below is settled.", "Our DFT code then relaxed the perfect cell and 13 of the defect's structures in DD-RSH-CAM, on the same lattice. The perfect cell's atoms moved by up to 0.10 Å, which gained 1.10 eV, and the defect's structures were given the same moves beforehand. The valence-band top and the gap of 10.96 eV are DD-RSH-CAM's by our DFT code for the crystal's own cell, whose atoms were relaxed likewise, but on a k-mesh and with its symmetry kept. That widened the gap by 0.13 eV. DD-RSH-CAM's share of exact exchange falls from 100% at short range to 42% at long range, which is the inverse of the crystal's electronic permittivity, and is half way between at 0.3 Å.", "At each structure's end our DFT code searched for a lower electronic state, with the net spin free. The atoms were held in that search, so it can miss a state that is lower only once they have moved. For the states that count it found none more than 0.03 eV lower.", "At a charge of +1 the defect was also relaxed from the structure and spin that it has in HSE06, which gave no clearly lower state that it holds tightly. At a charge of −1 the defect was also relaxed from the structure and spin that it has in HSE06, which gave no clearly lower state that it holds tightly. At a charge of −2 the defect was also relaxed from the structure and spin that it has in HSE06, which gave no clearly lower state that it holds tightly. At a charge of −3 the defect was also relaxed from the structure and spin that it has in HSE06, which gave no clearly lower state that it holds tightly.", "It takes more than one electron at once (negative U), and there the charge −4 lies 0.38 eV higher.", "That puts (+3/+2) 7.53 eV, (+2/+1) 6.82 eV, (+1/0) 6.45 eV, (0/−1) 5.11 eV, (−1/−2) 2.51 eV and (−2/−3) 1.26 eV below HSE06's conduction-band bottom.", "At a charge of −1, it has 4 O at 1.91 Å, where Si had 4 O at 1.59 Å, and 4 O atoms have moved 0.9 to 1.0 Å off their sites. At a charge of 0, with one unpaired electron and 92% of the atoms' spin on two O and one Au, it has 4 O at 1.89 Å, where Si had 4 O at 1.59 Å, and 4 O atoms have moved 0.7 to 0.8 Å off their sites. At a charge of −2, with one unpaired electron and 69% of the atoms' spin on one Au, it has 4 O at 1.96 to 2.28 Å, where Si had 4 O at 1.59 Å, and lies 0.8 Å off the site, and 2 O atoms have moved 0.9 Å away from the defect's site. At a charge of −3, it has 2 O at 2.02 Å, where Si had 4 O at 1.59 Å (of which 2 O are now 2.46 to 2.64 Å away), and lies 0.8 Å off the site, and 2 O atoms have moved 0.8 to 1.0 Å away from the defect's site. At a charge of +2, with one unpaired electron and 96% of the atoms' spin on two O, it has 4 O at 1.88 to 2.07 Å, where Si had 4 O at 1.59 Å (of which 1 O is now 2.70 Å away), and lies 1.7 Å off the site, and one O atom has moved 2.3 Å off its site, and two O have formed a bond of 1.26 Å.", "The defect's own relaxation in DD-RSH-CAM gained 0.94 eV at +3, 0.86 eV at +2, 0.59 eV at +1, 0.26 eV at 0, 0.34 eV at −1, 0.24 eV at −2, 0.73 eV at −3, 1.00 eV at −4 and 1.04 eV at −5.", "At a charge of 0 the defect can capture an electron from the conduction-band bottom, which frees 7.12 eV. Its luminescence isn't settled, since its levels aren't, so these numbers are only for information. The atoms then move, by 5.0 amu^½ Å in mass-weighted distance, and give 1.29 eV to phonons, so the emission peaks at 5.83 eV. Of that relaxation, 0.43 eV is the correction for the cell's size, mostly for the ions' polarisation beyond it. The motion and its forces are only those within the cell. By the forces that set off that motion, the phonons' mean energy is 96 meV, and so the Huang–Rhys factor is 13. That makes the band 0.83 eV wide at half its height in the cold, and 0.85 eV at 300 K. The two states' parabolas cross 6.6 eV up, which is the classical barrier to capture without light. Any error in DD-RSH-CAM's gap passes into these energies.", "At a charge of +3, +1 and −3 at least one starting structure didn't settle, or moved atoms too far out for this cell, and is left out. Where Au has a partly filled d or f shell, its levels are less sure, since its starting structures and spins come from semilocal functionals, and a hybrid too can misplace such a shell. At a charge of +3, +2 and −5 even the tetrahedra far from the defect turn, though they keep their bonds, so the energy there depends more than usual on the cell's size. At a charge of −5 the correction for the cell's size is 8.7 eV. It takes the charge as a point, and hasn't been tested here at so high a charge, so what rests on that state is less sure than usual.", "No charge more positive than +3 was calculated, though it may reach one, so a level may be missing, and the formation energy too high."]}, "run_times": ["HSE06 single point, with a search for lower states, in our DFT code (72 atoms): 142 s on 8 vCPUs (AMD EPYC).", "HSE06 relaxation, with a search for lower states, in our DFT code, 10 runs (72 atoms): 133 to 1,572 s each on 8 vCPUs (AMD EPYC, Intel Xeon).", "HSE06 band edges of the host in our DFT code (9 atoms): 10 s on 16 vCPUs (AMD EPYC).", "HSE06 relaxation of the host's own cell in our DFT code (9 atoms): 19 s on 8 vCPUs (AMD EPYC).", "HSE06 band edges of the host in our DFT code (9 atoms): 29 s on 8 vCPUs (Intel Xeon).", "DD-RSH-CAM single point, with a search for lower states, in our DFT code (72 atoms): 212 s on 8 vCPUs (AMD EPYC).", "DD-RSH-CAM relaxation, with a search for lower states, in our DFT code, 10 runs (72 atoms): 233 to 3,473 s each on 8 vCPUs (AMD EPYC, Intel Xeon).", "DD-RSH-CAM band edges of the host in our DFT code (9 atoms): 22 s on 16 vCPUs (AMD EPYC).", "DD-RSH-CAM relaxation of the host's own cell in our DFT code (9 atoms): 56 s on 8 vCPUs (AMD EPYC).", "DD-RSH-CAM band edges of the host in our DFT code (9 atoms): 30 s on 8 vCPUs (AMD EPYC).", "HSE06 relaxation, with a search for lower states, in our DFT code, 3 runs (72 atoms): 16 to 21 s each on one H200.", "DD-RSH-CAM relaxation, with a search for lower states, in our DFT code, 5 runs (72 atoms): 25 to 77 s each on one H200.", "HSE06 relaxation, with a search for lower states, in our DFT code (72 atoms): 28 s on one H100.", "HSE06 single point, with a search for lower states, in our DFT code (72 atoms): 18 s on one H100.", "DD-RSH-CAM single point, with a search for lower states, in our DFT code (72 atoms): 18 s on one H200."]}